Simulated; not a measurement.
{"fragment": "Al(CH3CH(CH3)O)", "formula": "AlC3H7O", "face": "γ-TiAl(110)", "about": "Part of a network of reactions for the thermal atomic layer deposition of TiAl on itself. The slab was cut from the crystal at rev-vdW-DF2's lattice (a = 2.808, c = 4.064 Å), and is 8.4 Å thick, with its lowest 57% of atoms held and Al outermost. Its indices are those of the usual four-atom cell, whose a is √2 times that one. In rev-vdW-DF2 it had the lowest surface energy, by only 1 to 3%, of 8 endings of 5 low-index faces that aren't polar, each in its smallest cell, at chemical potentials midway between those of the film's equilibria with its two neighbouring solids. In rev-vdW-DF2's tests of this slab with Cl, CO and an adatom, a finer k-mesh than the energies' moved an energy of adsorption by up to 0.02 eV (1.3%), a wider cell (where the site was the same) by 0.02 eV (1.4%), and more held layers by 0.09 eV (6.0%), where the percentages are of those energies' mean size. The film is taken to be this form of the crystal, though it may grow in another, or be amorphous. The clean slab has no moment in rev-vdW-DF2, but r²SCAN+rVV10 has a magnetic state that is 5 meV an atom lower, which isn't used.", "method": "Plane-wave PAW DFT. rev-vdW-DF2 made the structures and vibrations, from starts that learned potentials proposed, and r²SCAN+rVV10, optB88-vdW and RPBE are single points on those structures. optB88-vdW is close kin to rev-vdW-DF2, so their agreement shows little, and RPBE has no dispersion, so it binds large fragments too weakly. A star marks what is adsorbed. Each fragment is alone in its cell on a clean face, where a film that grows is crowded and rough. Energies are electronic, with no zero-point energy unless they say so. The slab is Al48Ti36, with its lowest 48 atoms held, in a cell of 1.37 nm² by 27.5 Å, with a dipole correction. Its k-mesh is 2×2 shifted for structures and 3×3 for energies, which are extrapolated from a Gaussian smearing of 0.2 eV. Each energy had a search for lower electronic states. rev-vdW-DF2's also tested for a magnet, and the other methods have spin only where it found one. Free molecules and solids were relaxed in rev-vdW-DF2 too, in cells and meshes of their own, and each method has one cutoff for them and the slab. Atoms count as bonded within 1.22 times the sum of their covalent radii plus 0.1 Å, and hollows of different stacking aren't told apart. Wavenumbers are with the slab held still, so by the reduced mass the stretch of a bond to one of its atoms is too low, by up to about half where that atom is much the lighter.", "search": "The learned potential PET-MAD relaxed 112 starts, which were made by docking it at random sites. It then tried 96 changes to the lowest. Another learned potential relaxed 144 more starts. DFT relaxed 5 of the proposed structures.", "known_errors": ["Against 9 binding energies of H, O and small molecules on Ru, Rh and Ir, derived from measurements, the mean absolute error was 0.33 eV (29% of the mean size) in rev-vdW-DF2, 0.49 (43%) in r²SCAN+rVV10, 0.33 (29%) in optB88-vdW and 0.29 (25%) in RPBE. In rev-vdW-DF2, all of them were too strong. RPBE's error is mostly that of NH₃ and two alkanes, which it binds too weakly or not at all. In rev-vdW-DF2, 7 differences between them of over 0.2 eV (0.61 on average) were 25% off, and 100% had the right sign. So rev-vdW-DF2 missed our pass mark (0.2 eV and 25%, with differences under 50% off and 85% right in sign). Trends between faces are barely tested. No measured case had a halogen, a precursor or a large ligand, or was on Mo or a compound.", "In all 26 whole reactions that were checked against tabulated enthalpies (of metal halides, carbonyls and RuO₄), all four methods put the way from the gaseous precursor to the film too far uphill, by a mean 1.6 to 1.9 eV a molecule (47% to 57% of the mean size). Their spread doesn't show this error, and how it's shared among the steps is unknown.", "A random 75 early fragments were searched again, about three times as hard and from another seed. In rev-vdW-DF2 that found a state over 0.1 eV lower (3% of a mean formation energy) in 6 of them, by at most 0.8 eV. The larger ones among them had had about 50 to 65 starts on PET-MAD, where later ones have 112."], "formation_energy_eV": {"reaction": "Al(solid) + 3 CH4(g) + H2O(g) → Al(CH3CH(CH3)O)* + 3.5 H2(g)", "rev-vdW-DF2": 0.47, "r²SCAN+rVV10": 0.62, "optB88-vdW": 0.29, "RPBE": 1.46, "range": "1.17 eV, 165% of their mean size (0.33 eV without RPBE)", "signs": "agree"}, "in_rev-vdW-DF2": {"bonded": "Al to 4 Al and 1 Ti", "bonds_to_the_slab_Å": {"Al1–Ti(s)": [2.55], "Al1–Al(s)": [2.84, 2.84, 2.85, 2.85]}, "own_bonds_Å": {"C2–C6": 1.52, "C6–C8": 1.52, "Al1–O12": 1.7, "C6–O12": 1.42}, "bader_charge_e": -0.2, "bader_charges_e": {"Al1": 0.65, "C2": 0.02, "C6": 0.55, "C8": 0.02, "O12": -1.38}, "work_function_eV": {"clean": 4.29, "with_it": 4.09}, "d_band_centre_of_the_bonded_atoms_when_clean_eV": 1.13, "largest_move_of_a_slab_atom_Å": 0.13, "wavenumbers_cm-1": "28 42 48 59 90 126 183 211 244 280 356 411 482 653 841 895 909 1004 1114 1132 1149 1316 1324 1343 1359 1424 1428 1438 1448 2890 2915 2922 2985 2993 3015 3018", "structure_Å": "Al1 0.00 0.00 1.20; C2 -1.88 0.94 3.99; H3 -2.54 0.80 3.11; H4 -1.43 1.94 3.92; H5 -2.50 0.89 4.89; C6 -0.80 -0.14 4.01; H7 -0.18 0.01 4.91; C8 -1.39 -1.54 4.04; H9 -0.59 -2.30 4.02; H10 -2.00 -1.70 4.95; H11 -2.04 -1.70 3.17; O12 0.08 0.01 2.90; Ti(s) 0.00 0.00 -1.35; Al(s) 2.16 -1.39 -0.02; Al(s) -2.15 -1.40 -0.03; Al(s) 2.15 1.40 -0.02; Al(s) -2.16 1.40 -0.03"}, "run_times": ["a search for a fragment's poses with the learned potential PET-MAD (96 atoms): 792 s on 16 vCPUs (Intel Xeon).", "relaxations with a learned potential, and not DFT (96 atoms): 21 s on one shared H100.", "rev-vdW-DF2 relaxation of a slab, 6 runs (84 to 96 atoms): 24 to 347 s each on 16 vCPUs (AMD EPYC, Intel Xeon).", "rev-vdW-DF2 single point on a slab, with a search for lower electronic states, 3 runs (84 to 96 atoms): 22 to 339 s each on 16 vCPUs (AMD EPYC).", "r²SCAN+rVV10 single point on a slab, with a search for lower electronic states, 2 runs (84 to 96 atoms): 122 to 162 s each on 16 vCPUs (AMD EPYC).", "optB88-vdW single point on a slab, with a search for lower electronic states, 2 runs (84 to 96 atoms): 37 to 66 s each on 16 vCPUs (AMD EPYC).", "RPBE single point on a slab, with a search for lower electronic states, 2 runs (84 to 96 atoms): 27 to 297 s each on 16 vCPUs (AMD EPYC, Intel Xeon).", "rev-vdW-DF2 force constants of an adsorbate by finite differences in the DFT code, 2 runs (96 atoms): 608 to 1,299 s each on 16 vCPUs (AMD EPYC, Intel Xeon)."]}